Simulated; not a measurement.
{"formula": "KRaAmWO6", "space_group": "F-43m", "property": "effective masses", "method": {"name": "r²SCAN without spin–orbit coupling or phonons, as the bare bands' conductivity masses, averaged over each edge's carriers at 300 K", "program": "The DFT code and BoltzTraP2 26.3.1", "known_error": "We have no test on magnets or on bands as narrow as its electrons', whose masses depend strongly on the functional, and whose real carriers often hop as small polarons."}, "notes": ["The distance to the next band is the least at one k-point, among the states within 0.1 eV of the edge.", "The masses are averaged over magnetic domains.", "A density-of-states mass is that of one band with both spins which would hold as many carriers.", "The moments are held in their order, which a real crystal may have lost at 300 K. Another order, even of nearly the same energy, can halve or double a heavy mass.", "In reality an actinide's 5f bands are much changed by spin–orbit coupling and by correlation, which are left out, so the figures for any edge that is made of them are only a rough guide.", "The remaining notes are on the crystal's structure and ground state.", "Nearly all the compounds of Am and Ra from which the hull is built are copies of like elements' compounds, so a missing competing phase is likelier than usual.", "A partly filled 5f shell has several states in r²SCAN, and a calculation can end in one that is up to 0.1 eV per atom above the lowest, with another gap and another ranking of the magnetic orders. In our tests against measurement, r²SCAN bound trivalent americium too weakly, by about 0.8 eV for each Am atom, and tetravalent by 0.4. So it can make americium divalent where it really isn't.", "The ground state's moments on americium are the spins alone, without the orbital moments that spin–orbit coupling brings. In trivalent americium, the usual kind, the orbital moment cancels the spin, so americium may really have no moment.", "r²SCAN puts the filled 5f levels of americium too high and the empty ones too low, so the real gap may be much wider than r²SCAN's, as it was by 1.5 to 2 eV in our tests of three dioxides.", "r²SCAN can choose the wrong magnetic order, or give one to a crystal that really has none."], "caution": "Some of these results are doubtful; see the notes after them.", "values": {"electron_mass_mₑ": 3.3, "electron_density_of_states_mass_mₑ": 6.4, "effective_density_of_conduction_states_at_300_K_per_cm3": 4e+20, "conduction_bottom_at": "L", "distance_to_the_next_conduction_band_of_its_spin_eV": 0.41, "distance_to_the_conduction_bottom_of_the_other_spin_eV": 0.63, "hole_mass_mₑ": 1.8, "hole_density_of_states_mass_mₑ": 4.2, "effective_density_of_valence_states_at_300_K_per_cm3": 2.1e+20, "valence_top_at": "X", "distance_to_the_next_valence_band_of_its_spin_eV": 0.0, "distance_to_the_valence_top_of_the_other_spin_eV": 2.2}, "structure": {"cell": {"a": 8.514}, "sites": [["K", "4a", 0, 0, 0], ["Ra", "4b", 0.5, 0.5, 0.5], ["Am", "4c", 0.25, 0.25, 0.25], ["W", "4d", 0.75, 0.75, 0.75], ["O", "24g", 0.5231, 0.25, 0.25]], "relaxed_in": "r²SCAN", "starting_structure": "a guess, made by putting other elements into another crystal's structure, with its cell estimated from like compounds, by learned potentials and a fit to DFT's volumes"}, "ground_state": {"method": "r²SCAN", "program": "dft", "energy_above_hull_meV_per_atom": 19, "magnetic_order": "ferromagnetic", "kind_of_order_is_decided_in_this_method": false}, "notes_on_the_results": {"notes": ["Two bands of one spin meet at the valence top, to within 5 meV.", "HSE06 puts the conduction bottom at X, so the electrons' masses may differ from these.", "HSE06 puts the valence top at Γ, so the holes' masses may differ from these.", "The gap of these bands, 0.29 eV, is well under HSE06's, 2.18, so their edges may be other states than the real ones, or have other shapes.", "The remaining notes are on the crystal's structure and ground state.", "The magnetic order is undecided, since the lowest states are too close to rank with confidence.", "A distortion to a lower symmetry strains the crystal by up to 1.3% and shifts atoms by up to 0.03 Å, which is averaged out in the structure that is given."]}, "run_times": {"this_property": ["r²SCAN single point with band energies (10 atoms, 6×6×6 k-mesh, bands at 40 k-points, spin-polarised): 1.7 min on 4 vCPUs (Intel Xeon).", "r²SCAN single point with band energies, 5 runs (10 atoms, 6×6×6 k-mesh, spin-polarised): from 36 s (bands at 109 k-points) to 77 s (bands at 320 k-points) on 16 vCPUs, summing to 4.8 min.", "BoltzTraP2, band interpolation and Boltzmann transport (10 atoms, 4 bands, 603 irreducible k-points): 24 s on 4 vCPUs (AMD EPYC).", "Together these used 84 vCPU-minutes."]}}